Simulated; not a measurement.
{"formula": "Cs4CuP2Cl12", "space_group": "C2/m", "property": "refractive index and optical absorption", "method": {"name": "r²SCAN+rVV10 by independent particles, moved to HSE06's gap, without excitons, local fields, phonons or spin–orbit coupling", "program": "dft", "known_error": "We have no test on magnets, and in our tests on 54 other crystals with direct gaps over 1.2 eV, it missed the refractive index measured below the gap by 3% on average."}, "notes": ["The onsets share the error of HSE06's gap. In our tests on 44 magnetic insulators of 3d metals, HSE06 missed the measured gap, mostly an edge of absorption, by 0.7 eV on average, and was usually too wide.", "The remaining notes are on the crystal's structure and ground state.", "Without a U, the gap in r²SCAN+rVV10 of a compound with moments on an open d shell can be several times too narrow.", "r²SCAN+rVV10 can choose the wrong magnetic order, or give one to a crystal that really has none."], "caution": "Some of these results are doubtful; see the notes after them.", "structure": {"cell": {"a": 12.654, "b": 7.167, "c": 12.687, "beta": 111.59}, "sites": [["Cs", "4i", 0.1279, 0, 0.3642], ["Cs", "4i", 0.3791, 0, 0.1175], ["Cu", "2a", 0, 0, 0], ["P", "4i", 0.235, 0, 0.7319], ["Cl", "4i", 0.1342, 0, 0.8552], ["Cl", "4i", 0.3606, 0, 0.6217], ["Cl", "8j", 0.115, 0.2255, 0.1121], ["Cl", "8j", 0.1339, 0.2216, 0.6321]], "relaxed_in": "r²SCAN+rVV10", "starting_structure": "a guess, made by putting other elements into another crystal's structure, and relaxing or resizing it with learned potentials"}, "values": {"refractive_index_at_long_wavelengths": 1.94, "electronic_permittivity": 3.76, "refractive_index_at_589_nm": 2.17, "refractive_index_at_589_nm_by_polarisation": {"at 27° from a": 2.0, "at 49° from c": 2.08, "along b": 2.4}, "birefringence_at_long_wavelengths": 0.044, "birefringence_at_589_nm": 0.391, "abbe_number": null, "onset_of_direct_absorption_at_1_per_μm_eV": 2.24, "onset_above_band_gap_eV": 0.04, "onset_of_direct_absorption_at_10_per_μm_eV": 2.26, "direct_absorption_at_589_nm_per_μm": 0, "efficiency_of_an_ideal_solar_cell_0.5_μm_thick_by_direct_absorption_percent": 14.2}, "ground_state": {"method": "r²SCAN+rVV10", "program": "dft", "energy_above_hull_meV_per_atom": 0, "magnetic_order": "antiferromagnetic"}, "notes_on_the_results": {"notes": ["Every transition is moved up by 1.26 eV, which makes the least direct gap 2.24 eV, as in HSE06. The band gap in HSE06 is 2.20 eV, and without phonons nothing is absorbed between the two.", "The transition across r²SCAN+rVV10's least direct gap is weak: its Kane energy 2|p|²/m is 0.18 eV, as a mean over polarisations. The first transition at that point whose mean Kane energy is 1 eV or more lies 2.63 eV higher. But absorption is strong just above that gap, so the transition across the least direct gap doesn't describe the edge.", "Some polarisation reaches 1 per μm at 2.24 eV, and at 4.15 eV all of them do, a spread of 1.90 eV. The first polarisation lies at 4° from b and the last at 22° from b, 24° apart. In between, the strongest absorption falls back to 0.00 per μm, at 2.46 eV.", "Up to 9 eV, the mean ε₂, smoothed by 0.1 eV, has peaks of 1.4 at 2.8 eV, 0.51 at 3.6 eV, 4.5 at 5.3 eV and 1.9 at 7.8 eV.", "The mean index rises by 0.1137 from 656 to 486 nm, for an Abbe number of 10.3, which doesn't count, since the crystal absorbs at or near those wavelengths.", "Sunlight (AM1.5G) offers 10.6 mA/cm² above the band gap of 2.20 eV, of which a film 500 nm thick on a mirror, with no reflection at its front, absorbs 8.1. With only the radiative loss of a perfect absorber with that gap, a film's efficiency would be 14.2%. That is as uncertain as the absorption near the edge.", "The shift exceeds the gap that it corrects, so the strength of the absorption near the edge is uncertain. Where that absorption is strong, the index is uncertain too, even at long wavelengths. In a magnet one shift for all transitions is crude, and those within an ion's own shell, which colour many such crystals, are missing. Local fields, which are strong in a molecule or a molecular ion, would lower the index most along its bonds, and can halve the birefringence."]}, "run_times": {"this_property": ["HSE06 single point with band energies (38 atoms, 6 k-points, bands at 8 k-points, spin-polarised): 2.7 min on 32 vCPUs (Intel Xeon).", "r²SCAN+rVV10 single point with independent-particle optics (38 atoms, 54 k-points, 338 bands, k·p interpolation between the k-points, spin-polarised): 4.9 min on 16 vCPUs (Intel Xeon).", "r²SCAN+rVV10 single point with independent-particle optics (38 atoms, 54 k-points, 1 k-point for the optics, 58 empty bands, spin-polarised): 3.1 min on 16 vCPUs (Intel Xeon).", "Together these used 3.6 vCPU-hours."]}}